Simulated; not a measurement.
{"formula": "Y7NiSe5", "space_group": "Cmcm", "property": "plasma frequency and Fermi velocity", "method": {"name": "r²SCAN", "program": "The DFT code and BoltzTraP2 26.3.1", "known_error": "In our tests on 28 metals, its plasma frequencies missed the measured ones by 13% in the median and were mostly too high, most of all in the magnets Fe and FeSn, at 1.7 and 2.6 times the measured."}, "notes": ["BoltzTraP2 interpolated the bands from 1170 irreducible k-points. The sums over the Fermi surface are at 300 K, without spin–orbit coupling. The plasma frequency is Drude's, unscreened. All electrons are taken to have one mean free path λ, which isn't calculated. Correlations that make electrons heavier are left out."], "structure": {"cell": {"a": 3.946, "b": 13.329, "c": 24.321}, "sites": [["Y", "4c", 0, 0.4551, 0.25], ["Y", "8f", 0, 0.0891, 0.6172], ["Y", "8f", 0, 0.2024, 0.182], ["Y", "8f", 0, 0.3613, 0.538], ["Ni", "4c", 0, 0.805, 0.25], ["Se", "4a", 0, 0, 0], ["Se", "8f", 0, 0.2791, 0.0715], ["Se", "8f", 0, 0.4437, 0.6441]], "relaxed_in": "r²SCAN", "starting_structure": "a calculated one from the Alexandria database"}, "values": {"plasma_frequency_eV": 2.44, "rms_fermi_velocity_1e5_m_per_s": 3.31, "resistivity_times_mean_free_path_1e-16_ohm_m2": 30.4, "lowest_plasma_frequency_eV": 2.03, "highest_plasma_frequency_eV": 2.87, "resistivity_times_mean_free_path_along_best_axis_1e-16_ohm_m2": 22.7, "resistivity_times_mean_free_path_along_worst_axis_1e-16_ohm_m2": 41.2}, "ground_state": {"method": "r²SCAN", "program": "dft", "energy_above_hull_meV_per_atom": 59, "magnetic_order": "none"}, "notes_on_the_results": {"notes": ["The plasma frequency is 2.87 eV along a, 2.33 along b and 2.03 along c, with a root mean square of 2.44. On their own k-mesh, these sums have 0.51 states per eV and atom at the Fermi level.", "The resistivity times λ is 22.7 × 10⁻¹⁶ Ω m² along a, 32.8 along b and 41.2 along c, with a harmonic mean of 30.4."]}, "run_times": {"this_property": ["r²SCAN single point with band energies, 10 runs (26 atoms, 80 k-points): from 36 s (bands at 44 k-points) to 5.2 min (bands at 320 k-points) on 16 vCPUs, summing to 26 min.", "BoltzTraP2, band interpolation and Boltzmann transport, 5 runs (26 atoms, 12 bands): from 2 s (202 irreducible k-points) to 9 s (1,170 irreducible k-points) on 4 vCPUs (AMD EPYC), summing to 24 s.", "Together these used 7.0 vCPU-hours."]}}